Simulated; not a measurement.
{"formula": "BaAl2Br8", "space_group": "P2/c", "property": "refractive index and optical absorption", "method": {"name": "r²SCAN+rVV10 by independent particles, moved to HSE06's gap, without excitons, local fields, phonons or spin–orbit coupling", "program": "dft", "known_error": "In our tests on 54 crystals with direct gaps over 1.2 eV, it missed the refractive index measured below the gap by 3% on average, while Abbe numbers were about a quarter too high, and absorption near the edge was often only half the measured."}, "notes": ["Local fields would lower the index and the absorption most for light polarised perpendicular to its layers. In our tests on four layered semiconductors, that index less the one within the layers was 0.2 to 0.6 too high, so a large birefringence may be half the real one, and a small one many times too small or of the wrong sign.", "The onsets rest on HSE06's gap, which is too narrow in such halides, and leave out excitons, which lower a real edge and so take back part of that error. In our tests on five, that gap lay from 1.5 eV under the measured edge of absorption to 0.3 above it.", "The remaining notes are on the crystal's structure and ground state.", "The gap of a halide in r²SCAN+rVV10 is typically 25 to 35% too narrow, by our tests."], "values": {"refractive_index_at_long_wavelengths": 1.75, "electronic_permittivity": 3.08, "refractive_index_at_589_nm": 1.79, "birefringence_at_long_wavelengths": 0.005, "birefringence_at_589_nm": 0.006, "abbe_number": 36, "onset_of_direct_absorption_at_1_per_μm_eV": 5.74, "onset_above_band_gap_eV": 0.28, "onset_of_direct_absorption_at_10_per_μm_eV": 6.32, "direct_absorption_at_589_nm_per_μm": 0, "efficiency_of_an_ideal_solar_cell_0.5_μm_thick_by_direct_absorption_percent": 0.0}, "structure": {"cell": {"a": 7.985, "b": 7.46, "c": 13.145, "beta": 102.27}, "sites": [["Ba", "2e", 0, 0.1373, 0.25], ["Al", "4g", 0.204, 0.2782, 0.9447], ["Br", "4g", 0.0837, 0.2064, 0.6047], ["Br", "4g", 0.2608, 0.4408, 0.3869], ["Br", "4g", 0.2893, 0.2826, 0.1242], ["Br", "4g", 0.3561, 0.0673, 0.8724]], "relaxed_in": "r²SCAN+rVV10", "starting_structure": "a guess, made by putting other elements into another crystal's structure, and relaxing or resizing it with learned potentials"}, "ground_state": {"method": "r²SCAN+rVV10", "program": "dft", "energy_above_hull_meV_per_atom": 0, "magnetic_order": "none"}, "notes_on_the_results": {"notes": ["Every transition is moved up by 0.61 eV, which makes the least direct gap 5.51 eV, as in HSE06. The band gap in HSE06 is 5.46 eV, and without phonons nothing is absorbed between the two.", "The transition across r²SCAN+rVV10's least direct gap, at Γ, is weak: its Kane energy 2|p|²/m is 0.02 eV, as a mean over polarisations. That is summed over the 2 transitions within about 0.03 eV of the lowest. The first transition at that point whose mean Kane energy is 1 eV or more lies 0.19 eV higher.", "Some polarisation reaches 1 per μm at 5.69 eV, and at 5.89 eV all of them do, a spread of 0.21 eV. The first polarisation lies at 33° from c and the last nearly perpendicular to the bc plane, 61° apart.", "Up to 13 eV, the mean ε₂, smoothed by 0.1 eV, has a peak of 5.0 at 8.8 eV."]}, "run_times": {"this_property": ["HSE06 single point with band energies (22 atoms, 8 k-points, bands at 4 k-points): 29 s on 32 vCPUs (Intel Xeon).", "r²SCAN+rVV10 single point with independent-particle optics (22 atoms, 24 k-points, 212 bands, k·p interpolation between the k-points): 40 s on 16 vCPUs (AMD EPYC).", "r²SCAN+rVV10 single point with independent-particle optics (22 atoms, 24 k-points, 1 k-point for the optics, 80 empty bands): 30 s on 16 vCPUs (Intel Xeon).", "Together these used 34 vCPU-minutes."]}}